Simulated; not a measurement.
{"formula": "SmFeGe2O7", "space_group": "P2_1/c", "property": "magnetic ground state among collinear orders", "method": {"name": "r²SCAN+U (U = 2.5 eV on Fe)", "program": "our DFT code", "known_error": "On oxides and halides with a U in our tests, it told rightly whether a magnet has a net moment or is an antiferromagnet in 158 of 184, missed measured ordered moments by 0.3 μB on average, and gave an order to 10 of 11 that really have none. Its competing phases and elements may have used any of our builds. Put on one zero, their energies agreed within 0.13 meV per atom in nine of ten, but about one magnetic run in fifty ended in another state."}, "notes": ["The moments are spins alone, and a site's is that within a sphere whose radius is about 0.4 of its atom's shortest bond.", "A label such as O1 counts that element's sites, in the structure's order.", "Sm is calculated as trivalent, with its 4f electrons held in the core, so their moment and levels are left out. Its PAW file is pslibrary's, regenerated with an added f projector that was set by agreement with VASP.", "Sm's empty 4f level may really lie below the conduction band, and narrow the gap.", "In our tests on oxides, the gap in r²SCAN with a U missed measured ones by 0.5 eV on average, and was about as often too wide as too narrow."], "caution": "Some of these results are doubtful; see the notes after them.", "values": {"magnetic_order_without_4f_moments": "antiferromagnetic", "kind_of_order_is_decided_in_this_method": true, "net_moment_without_4f_moments_μB_per_formula_unit": 0.0, "site_moments_without_4f_moments_μB": {"Fe": [3.91, -3.91], "O1": [0.1, -0.1], "O2": [0.09, -0.09], "O3": [0.1, -0.1], "O4": [0.08, -0.08], "O7": [0.12, -0.12]}, "list_of_orders": [{"order": "the ground state's order (spins opposed in half of the Fe–Fe pairs at 4.64 Å, all at 5.49 Å and all at 6.39 Å)", "energy_meV_per_magnetic_atom": -4.6}, {"order": "spins opposed in half of the Fe–Fe pairs at 4.64 Å, none at 5.49 Å and all at 6.39 Å", "energy_meV_per_magnetic_atom": -4.4}, {"order": "spins opposed in half of the Fe–Fe pairs at 4.64 Å, none at 5.49 Å and none at 6.39 Å", "energy_meV_per_magnetic_atom": -4.4}, {"order": "spins opposed in half of the Fe–Fe pairs at 4.64 Å, all at 5.49 Å and none at 6.39 Å", "energy_meV_per_magnetic_atom": -4.4}, {"order": "spins opposed in all of the Fe–Fe pairs at 4.64 Å, all at 5.49 Å and all at 6.39 Å", "energy_meV_per_magnetic_atom": -3.7}, {"order": "parallel spins", "energy_meV_per_magnetic_atom": 0}]}, "structure": {"cell": {"a": 7.189, "b": 6.614, "c": 12.918, "beta": 117.28}, "sites": [["Sm", "4e", 0.2384, 0.1463, 0.4754], ["Fe", "4e", 0.2095, 0.1015, 0.7315], ["Ge", "4e", 0.2187, 0.6573, 0.4628], ["Ge", "4e", 0.2969, 0.5889, 0.723], ["O", "4e", 0.0111, 0.6652, 0.9261], ["O", "4e", 0.1499, 0.8113, 0.6866], ["O", "4e", 0.2105, 0.0484, 0.877], ["O", "4e", 0.2146, 0.1078, 0.2817], ["O", "4e", 0.2566, -0.0008, 0.0824], ["O", "4e", 0.4121, 0.6726, 0.9842], ["O", "4e", 0.4329, 0.1249, 0.6915]], "relaxed_in": "r²SCAN+U (U = 2.5 eV on Fe)", "starting_structure": "a calculated one from the Materials Project"}, "ground_state": {"method": "r²SCAN+U", "program": "our DFT code", "energy_above_hull_meV_per_atom": 3}, "notes_on_the_results": {"notes": ["By their coarse meshes of k-points, the list's energies can be several meV off.", "Spins are opposed in half of the Fe–Fe pairs at 4.64 Å and in half at 5.17 Å.", "This is the lowest state found from 14 collinear starts. The list's distances and energies, per Fe, are from rougher runs with fewer k-points, on the structure relaxed from parallel spins. With the full k-points, and relaxed only where that promised a gain, this state lies 4.6 meV per Fe below parallel spins. Relaxing this order promised next to no gain, so its structure is the one to which the parallel start relaxed. The list leaves out further states, from −3.6 up."]}}